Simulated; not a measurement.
{"formula": "Li3PrBi2", "space_group": "P-3m1", "property": "Seebeck coefficient against doping and temperature", "of": {"carriers": "electrons"}, "method": {"name": "Boltzmann equation at a constant relaxation time, on r²SCAN's bands with spin–orbit coupling", "program": "VASP 6.6.1 and BoltzTraP2 26.3.1", "known_error": "In our tests on six undoped semimetals at 300 K, it had the wrong sign in four, and missed the measured coefficients by 9 to 177 μV/K. In later tests with our DFT code on ScAs and WSi₂, whose bands overlap by over 1 eV, it had the right signs, and missed their small coefficients by up to 7 μV/K. Our only test on a doped crystal whose bands overlap by over 0.1 eV in r²SCAN was Cu₃SbSe₄, which is really a semiconductor, and there it missed measured coefficients by up to 340 μV/K."}, "notes": ["The bands are VASP's, with its own PAW files, since our DFT code can't give spin–orbit coupling with the PAW files that we made to hold 4f in the core. So their gap without the coupling can differ from the ground state's.", "BoltzTraP2 interpolated the bands from 682 k-points that symmetry leaves distinct, and misses further points near the edges by about 1 meV.", "Each mass is that of one parabolic band with as many electrons and the same conductivity or Seebeck coefficient. Those are of the electrons alone, and count the undoped crystal's own among them.", "The values without an axis are for grains of all orientations side by side.", "While one sign of carrier conducts, the coefficient depends on how the relaxation time changes with energy, and not on its length. The second set of values has scattering in proportion to the density of states, which in doped crystals missed measurements by more, nearly always falling short, and sometimes had the wrong sign. Among undoped semimetals it had the measured sign in CoSi, NbP, NbAs, TaAs and ScAs, but on r²SCAN's bands not in Fe₂VAl.", "Doping only moves the Fermi level in the static crystal's bands, which is crude at 10²¹ per cm³. Phonon drag and polarons are left out, and whether the crystal can be so doped or so heated isn't calculated.", "The remaining notes are on the crystal's structure and ground state.", "Pr is calculated as trivalent, with its 4f electrons held in the core, so their moment and levels are left out. Its PAW file is pslibrary's, regenerated with an added f projector that was set by agreement with VASP.", "The ground state's values with spin–orbit coupling are our DFT code's without it, plus the changes that VASP finds in r²SCAN, since our DFT code can't add it with our PAW files that hold 4f electrons in the core."], "caution": "Some of these results are doubtful; see the notes after them.", "values": {"net_doping_per_cm3": [1e+18, 1e+19, 1e+20, 1e+21], "seebeck_coefficient_microvolt_per_K": {"300 K": [-13, -13, -17, -34], "600 K": [-21, -22, -30, -56], "900 K": [-23, -24, -34, -71]}, "seebeck_coefficient_with_scattering_by_density_of_states_microvolt_per_K": {"300 K": [21, 20, 18, -1], "600 K": [43, 43, 40, 2], "900 K": [50, 50, 50, 12]}, "seebeck_coefficient_by_axis_microvolt_per_K": {"a": {"300 K": [-20, -21, -25, -42], "600 K": [-36, -37, -47, -69], "900 K": [-43, -44, -56, -88]}, "c": {"300 K": [3, 3, 3, 12], "600 K": [13, 13, 12, 19], "900 K": [28, 27, 26, 24]}}, "conductivity_over_relaxation_time_1e18_per_ohm_m_s": {"300 K": [38, 38, 40, 69], "600 K": [40, 40, 42, 70], "900 K": [45, 45, 46, 71]}, "conductivity_over_relaxation_time_by_axis_1e18_per_ohm_m_s": {"a": {"300 K": [39, 39, 42, 88], "600 K": [42, 42, 45, 89], "900 K": [48, 48, 50, 90]}, "c": {"300 K": [36, 36, 36, 31], "600 K": [37, 37, 36, 31], "900 K": [38, 38, 37, 32]}}, "undoped_seebeck_coefficient_microvolt_per_K": {"300 K": -13, "600 K": -21, "900 K": -23}, "undoped_seebeck_coefficient_with_scattering_by_density_of_states_microvolt_per_K": {"300 K": 21, "600 K": 43, "900 K": 50}, "undoped_seebeck_coefficient_by_axis_microvolt_per_K": {"a": {"300 K": -20, "600 K": -36, "900 K": -43}, "c": {"300 K": 3, "600 K": 13, "900 K": 28}}, "undoped_conductivity_over_relaxation_time_1e18_per_ohm_m_s": {"300 K": 38, "600 K": 40, "900 K": 45}, "undoped_conductivity_over_relaxation_time_by_axis_1e18_per_ohm_m_s": {"a": {"300 K": 39, "600 K": 42, "900 K": 48}, "c": {"300 K": 36, "600 K": 37, "900 K": 38}}, "undoped_carriers_of_each_sign_per_cm3": {"300 K": 1.9e+20, "600 K": 2.2e+20, "900 K": 2.7e+20}, "fermi_level_above_the_conduction_band_bottom_eV": {"300 K": [0.14, 0.14, 0.17, 0.32], "600 K": [0.13, 0.13, 0.15, 0.31], "900 K": [0.1, 0.11, 0.13, 0.29]}, "conductivity_mass_in_electron_masses": {"300 K": [0.34, 0.34, 0.36, 0.49], "600 K": [0.38, 0.38, 0.4, 0.5], "900 K": [0.43, 0.43, 0.44, 0.52]}, "seebeck_mass_in_electron_masses": {"300 K": [0.83, 0.83, 0.89, 1.6], "600 K": [0.99, 0.99, 1.0, 1.5], "900 K": [1.1, 1.1, 1.2, 1.4]}, "highest_power_factor_over_relaxation_time_1e10_W_per_m_K2_s": {"300 K": 7.7, "600 K": 22, "900 K": 36}, "doping_at_that_power_factor_per_cm3": {"300 K": 1e+21, "600 K": 1e+21, "900 K": 1e+21}, "seebeck_coefficient_at_that_power_factor_microvolt_per_K": {"300 K": -34, "600 K": -56, "900 K": -71}, "overlap_of_these_bands_eV": 0.58}, "structure": {"cell": {"a": 4.703, "c": 7.523}, "sites": [["Li", "1a", 0, 0, 0], ["Li", "2d", "1/3", "2/3", 0.1453], ["Pr", "1b", 0, 0, 0.5], ["Bi", "2d", "1/3", "2/3", 0.7555]], "relaxed_in": "r²SCAN", "starting_structure": "a measured one from the Crystallography Open Database"}, "ground_state": {"method": "r²SCAN", "program": "our DFT code", "energy_above_hull_meV_per_atom": 0, "magnetic_order_without_4f_moments": "none"}, "notes_on_the_results": {"notes": ["The undoped crystal's own electrons and holes change the coefficient by 10 μV/K or more up to 10²¹ per cm³ at 300 K, up to 10²¹ at 600 K and up to 10²¹ at 900 K, and the second set's often at heavier doping and lower temperature too. Those values hang on the overlap, and on giving electrons and holes the same relaxation time. r²SCAN can close a real gap. In our DFT code and without spin–orbit coupling, HSE06 gives these bands no gap.", "The bands have an overlap of 0.58 eV, against an overlap of 0.08 eV without spin–orbit coupling. A narrow gap or an overlap can change much with the method, and these results with it. The 4f electrons of Pr are held in the core. That leaves out their moments, which would scatter the carriers, and their levels, which may lie in the gap and trap them.", "Within 0.3 eV of their bottom, the conduction bands have minima at L (3 valleys). Valleys with a barrier of under 15 meV between them count as one.", "If the real crystal has a gap, even HSE06 may leave it too narrow or closed, since the structure was relaxed without one, which can move the bonds that set it.", "The undoped values hang on the overlap, and the coefficient above all on the assumption that electrons and holes have the same relaxation time. At 300, 600 and 900 K the two sets disagree even in its sign, so the bands alone don't settle it.", "The highest power factor is sought among the dopings of 10¹⁷ to 10²¹ per cm³ that give the coefficient the carriers' own sign, and leave the Fermi level within 0.5 eV of the overlap. At 300, 600 and 900 K it is still rising at one of those limits. At 300, 600 and 900 K its coefficient is under 100 μV/K in size, so the carriers' own conduction of heat would leave a poor thermoelectric.", "The remaining notes are on the crystal's structure and ground state.", "The ground state's bands, in r²SCAN, touch or overlap only slightly, and that functional can close a real gap."]}, "run_times": {"this_property": ["VASP, r²SCAN single point, 3 runs (6 atoms): from 45 s (36 k-points, light settings) to 2.6 min (450 k-points) on 4 vCPUs (AMD EPYC), summing to 5.0 min.", "VASP, r²SCAN single point with band energies (6 atoms, 450 k-points, bands at 487 k-points): 4.8 min on 16 vCPUs (AMD EPYC).", "VASP, r²SCAN+SOC single point with band energies, 4 runs (6 atoms, 450 k-points): from 12 min (bands at 40 k-points) to 28 min (bands at 252 k-points) on 16 vCPUs (AMD EPYC), summing to 89 min.", "BoltzTraP2, band interpolation and Boltzmann transport (6 atoms, 5 bands, 682 irreducible k-points): 38 s on 4 vCPUs (AMD EPYC).", "BoltzTraP2, band interpolation and search for valleys (6 atoms, 5 bands, 682 irreducible k-points): 35 s on 4 vCPUs (AMD EPYC).", "Together these used 25 vCPU-hours."]}}